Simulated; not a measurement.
{"series": "TiF4* → TiF3* + F*, on the clean faces of conductors", "what_changes": "the face", "about": "These values are gathered from the members' own records, and the series may have further members that aren't given here. A pair of members is compared in the methods that have both. The methods disagree on it if two put it in opposite orders, each by more than any stated margin, and it's otherwise too close to tell if one is within that margin. Signs are counted likewise. A percentage is null where the mean size is within the margin. Agreement between methods doesn't show that they're right.", "quantities": [{"quantity": "the reaction's energy, in eV", "methods_and_checks": ["Plane-wave PAW DFT. rev-vdW-DF2 made the structures and vibrations, from starts that learned potentials proposed, and r²SCAN+rVV10, optB88-vdW and RPBE are single points on those structures. optB88-vdW is close kin to rev-vdW-DF2, so their agreement shows little, and RPBE has no dispersion, so it binds large fragments too weakly. A star marks what is adsorbed. Each fragment is alone in its cell on a clean face, where a film that grows is crowded and rough. Energies are electronic, with no zero-point energy unless they say so. Against 9 binding energies of H, O and small molecules on Ru, Rh and Ir, derived from measurements, the mean absolute error was 0.33 eV (29% of the mean size) in rev-vdW-DF2, 0.49 (43%) in r²SCAN+rVV10, 0.33 (29%) in optB88-vdW and 0.29 (25%) in RPBE. In rev-vdW-DF2, all of them were too strong. RPBE's error is mostly that of NH₃ and two alkanes, which it binds too weakly or not at all. In rev-vdW-DF2, 7 differences between them of over 0.2 eV (0.61 on average) were 25% off, and 100% had the right sign. So rev-vdW-DF2 missed our pass mark (0.2 eV and 25%, with differences under 50% off and 85% right in sign). Trends between faces are barely tested. No measured case had a halogen, a precursor or a large ligand, or was on Mo or a compound. In all 26 whole reactions that were checked against tabulated enthalpies (of metal halides, carbonyls and RuO₄), all four methods put the way from the gaseous precursor to the film too far uphill, by a mean 1.6 to 1.9 eV a molecule (47% to 57% of the mean size). Their spread doesn't show this error, and how it's shared among the steps is unknown."], "members": [{"member": "Al₃Ti(110)", "note": "TiF3* has a moment in r²SCAN+rVV10 that differs from rev-vdW-DF2's by over 2 μB, so that energy may include the slab's own magnetism.", "rev-vdW-DF2": 0.85, "r²SCAN+rVV10": 0.8, "optB88-vdW": 0.85, "RPBE": 0.75}, {"member": "C49-TiSi₂(021)", "note": "TiF4* is taken as it lands from the gas, with no full bond from its Ti to the slab. A form with one may be much lower, and may be the one in which it lands on another face. TiF3* moves an atom of the slab by 1.23 Å, so it doesn't simply lie on the face as that was cut.", "rev-vdW-DF2": -0.93, "r²SCAN+rVV10": -1.22, "optB88-vdW": -0.92, "RPBE": -0.11}, {"member": "C54-TiSi₂(111)", "note": "TiF4* is taken as it lands from the gas, with no full bond from its Ti to the slab. A form with one may be much lower, and may be the one in which it lands on another face.", "rev-vdW-DF2": -0.17, "r²SCAN+rVV10": -0.2, "optB88-vdW": -0.18, "RPBE": 0.09}, {"member": "C54-TiSi₂(131)", "rev-vdW-DF2": -0.86, "r²SCAN+rVV10": -0.86, "optB88-vdW": -0.87, "RPBE": -0.91}, {"member": "TiN(100)", "rev-vdW-DF2": 1.22, "r²SCAN+rVV10": 1.34, "optB88-vdW": 1.21, "RPBE": 0.99}, {"member": "Ti₅Si₃(0001)", "note": "TiF4* has no spin in r²SCAN+rVV10, which would make the slab a stronger magnet. Its energy includes rev-vdW-DF2's change with spin less the clean slab's, of -0.03 eV. TiF4* had the program's warning on its electronic state: unconfirmed state. TiF3* has no spin in r²SCAN+rVV10, which would make the slab a stronger magnet. Its energy includes rev-vdW-DF2's change with spin less the clean slab's, of -0.01 eV. TiF3* had the program's warning on its electronic state: unconfirmed state. F* has no spin in r²SCAN+rVV10, which would make the slab a stronger magnet. Its energy includes rev-vdW-DF2's change with spin less the clean slab's, of -0.04 eV. F* had the program's warning on its electronic state: changed order, unconfirmed state.", "rev-vdW-DF2": -1.25, "r²SCAN+rVV10": -1.32, "optB88-vdW": -1.17, "RPBE": -1.15}, {"member": "γ-TiAl(110)", "note": "TiF3* has a moment, but r²SCAN+rVV10 would make the whole slab a magnet. So that method ran without spin, and its energy includes rev-vdW-DF2's change with spin, of -0.01 eV. TiF3* has a moment in RPBE that differs from rev-vdW-DF2's by over 2 μB, so that energy may include the slab's own magnetism.", "rev-vdW-DF2": 0.86, "r²SCAN+rVV10": 1.01, "optB88-vdW": 0.87, "RPBE": 0.8}], "agreement": {"margin": 0.05, "all methods but RPBE": {"on_each_member's_sign": {"agree": 7, "disagree": 0}, "on_each_pair's_order": {"agree": 19, "disagree": 0, "too_close_to_tell": 2}}, "all methods": {"on_each_member's_sign": {"agree": 6, "disagree": 1}, "on_each_pair's_order": {"agree": 19, "disagree": 1, "too_close_to_tell": 1}}, "r²SCAN+rVV10 against rev-vdW-DF2": {"on_each_member's_sign": {"agree": 7, "disagree": 0}, "on_each_pair's_order": {"agree": 20, "disagree": 0, "too_close_to_tell": 1}, "mean_difference": -0.0243, "mean_absolute_difference_as_percent_of_the_mean_size": 11.6, "mean_absolute_difference_in_changes_between_members_as_percent_of_their_mean_size": 13.8}, "optB88-vdW against rev-vdW-DF2": {"on_each_member's_sign": {"agree": 7, "disagree": 0}, "on_each_pair's_order": {"agree": 19, "disagree": 0, "too_close_to_tell": 2}, "mean_difference": 0.01, "mean_absolute_difference_as_percent_of_the_mean_size": 2.1, "mean_absolute_difference_in_changes_between_members_as_percent_of_their_mean_size": 2.6}, "RPBE against rev-vdW-DF2": {"on_each_member's_sign": {"agree": 6, "disagree": 1}, "on_each_pair's_order": {"agree": 19, "disagree": 1, "too_close_to_tell": 1}, "mean_difference": 0.106, "mean_absolute_difference_as_percent_of_the_mean_size": 26.4, "mean_absolute_difference_in_changes_between_members_as_percent_of_their_mean_size": 31.7}}}, {"quantity": "the barrier, as the rise from the reactants to the highest of them, the top and the products, in eV", "methods_and_checks": ["Plane-wave PAW DFT. rev-vdW-DF2 made the structures and vibrations, from starts that learned potentials proposed, and r²SCAN+rVV10, optB88-vdW and RPBE are single points on those structures. optB88-vdW is close kin to rev-vdW-DF2, so their agreement shows little, and RPBE has no dispersion, so it binds large fragments too weakly. A star marks what is adsorbed. Each fragment is alone in its cell on a clean face, where a film that grows is crowded and rough. Energies are electronic, with no zero-point energy unless they say so. Against 15 barriers of small molecules on Ru, Rh, Ir and NiAl, derived from measurements (three are those of functionals that match molecular beams, one of them RPBE), the mean absolute error was 0.41 eV (46% of the mean size) in rev-vdW-DF2, 0.50 (55%) in r²SCAN+rVV10, 0.35 (39%) in optB88-vdW and 0.16 (18%) in RPBE. On average rev-vdW-DF2 put the 7 from the gas 0.56 eV (77%) too low, the 5 splittings on the surface 0.29 eV (31%) too low and the 3 recombinations 0.28 eV (22%) too high. In rev-vdW-DF2, 29 differences between them of over 0.2 eV (0.87 on average) were 58% off, and 86% had the right sign. So rev-vdW-DF2 missed our pass mark (0.2 eV and 25%, with differences under 50% off and 85% right in sign). RPBE met it. Trends between faces are barely tested. No measured case had a halogen, a precursor or a large ligand, or was on Mo or a silicide. In all 26 whole reactions that were checked against tabulated enthalpies (of metal halides, carbonyls and RuO₄), all four methods put the way from the gaseous precursor to the film too far uphill, by a mean 1.6 to 1.9 eV a molecule (47% to 57% of the mean size). Their spread doesn't show this error, and how it's shared among the steps is unknown."], "members": [{"member": "Al₃Ti(110)", "note": "TiF3* has a moment in r²SCAN+rVV10 that differs from rev-vdW-DF2's by over 2 μB, so that energy may include the slab's own magnetism.", "rev-vdW-DF2": 1.02, "r²SCAN+rVV10": 1.17, "optB88-vdW": 1.03, "RPBE": 0.93}, {"member": "C49-TiSi₂(021)", "note": "TiF4* is taken as it lands from the gas, with no full bond from its Ti to the slab. A form with one may be much lower, and may be the one in which it lands on another face. TiF3* moves an atom of the slab by 1.23 Å, so it doesn't simply lie on the face as that was cut. On a rigid slab the saddle has no imaginary mode, so its lowest one is left out of the rates. The top moves an atom of the slab by 0.79 Å, so it doesn't simply lie on the face as that was cut. ", "rev-vdW-DF2": 0.18, "r²SCAN+rVV10": 0.2, "optB88-vdW": 0.14, "RPBE": 0.5}, {"member": "C54-TiSi₂(111)", "note": "TiF4* is taken as it lands from the gas, with no full bond from its Ti to the slab. A form with one may be much lower, and may be the one in which it lands on another face. ", "rev-vdW-DF2": 0.17, "r²SCAN+rVV10": 0.16, "optB88-vdW": 0.12, "RPBE": 0.58}, {"member": "C54-TiSi₂(131)", "rev-vdW-DF2": 0.3, "r²SCAN+rVV10": 0.36, "optB88-vdW": 0.31, "RPBE": 0.21}, {"member": "TiN(100)", "rev-vdW-DF2": 1.99, "r²SCAN+rVV10": 2.15, "optB88-vdW": 1.98, "RPBE": 1.87}, {"member": "Ti₅Si₃(0001)", "note": "TiF4* has no spin in r²SCAN+rVV10, which would make the slab a stronger magnet. Its energy includes rev-vdW-DF2's change with spin less the clean slab's, of -0.03 eV. TiF4* had the program's warning on its electronic state: unconfirmed state. TiF3* has no spin in r²SCAN+rVV10, which would make the slab a stronger magnet. Its energy includes rev-vdW-DF2's change with spin less the clean slab's, of -0.01 eV. TiF3* had the program's warning on its electronic state: unconfirmed state. F* has no spin in r²SCAN+rVV10, which would make the slab a stronger magnet. Its energy includes rev-vdW-DF2's change with spin less the clean slab's, of -0.04 eV. F* had the program's warning on its electronic state: changed order, unconfirmed state. On a rigid slab the saddle has no imaginary mode, so its lowest one is left out of the rates. The top has no spin in r²SCAN+rVV10, which would make the slab a stronger magnet. Its energy includes rev-vdW-DF2's change with spin less the clean slab's, of -0.02 eV. The top had the program's warning on its electronic state: unconfirmed state.", "rev-vdW-DF2": 0.01, "r²SCAN+rVV10": 0.01, "optB88-vdW": 0.01, "RPBE": 0.0}, {"member": "γ-TiAl(110)", "note": "TiF3* has a moment, but r²SCAN+rVV10 would make the whole slab a magnet. So that method ran without spin, and its energy includes rev-vdW-DF2's change with spin, of -0.01 eV. TiF3* has a moment in RPBE that differs from rev-vdW-DF2's by over 2 μB, so that energy may include the slab's own magnetism.", "rev-vdW-DF2": 1.06, "r²SCAN+rVV10": 1.24, "optB88-vdW": 1.08, "RPBE": 1.0}], "agreement": {"margin": 0.05, "all methods but RPBE": {"on_each_member's_sign": {"agree": 6, "disagree": 0, "too_close_to_tell": 1}, "on_each_pair's_order": {"agree": 19, "disagree": 0, "too_close_to_tell": 2}}, "all methods": {"on_each_member's_sign": {"agree": 6, "disagree": 0, "too_close_to_tell": 1}, "on_each_pair's_order": {"agree": 17, "disagree": 2, "too_close_to_tell": 2}}, "r²SCAN+rVV10 against rev-vdW-DF2": {"on_each_member's_sign": {"agree": 6, "disagree": 0, "too_close_to_tell": 1}, "on_each_pair's_order": {"agree": 19, "disagree": 0, "too_close_to_tell": 2}, "mean_difference": 0.08, "mean_absolute_difference_as_percent_of_the_mean_size": 12.3, "mean_absolute_difference_in_changes_between_members_as_percent_of_their_mean_size": 11.9}, "optB88-vdW against rev-vdW-DF2": {"on_each_member's_sign": {"agree": 6, "disagree": 0, "too_close_to_tell": 1}, "on_each_pair's_order": {"agree": 19, "disagree": 0, "too_close_to_tell": 2}, "mean_difference": -0.00857, "mean_absolute_difference_as_percent_of_the_mean_size": 3.0, "mean_absolute_difference_in_changes_between_members_as_percent_of_their_mean_size": 3.9}, "RPBE against rev-vdW-DF2": {"on_each_member's_sign": {"agree": 6, "disagree": 0, "too_close_to_tell": 1}, "on_each_pair's_order": {"agree": 17, "disagree": 2, "too_close_to_tell": 2}, "mean_difference": 0.0514, "mean_absolute_difference_as_percent_of_the_mean_size": 23.3, "mean_absolute_difference_in_changes_between_members_as_percent_of_their_mean_size": 29.1}}}]}